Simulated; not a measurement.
{"subject": "a clean grain boundary", "material": "Al (fcc)", "boundary": "Σ31 (651)[-111] symmetric tilt boundary", "method": "Plane-wave PAW DFT in our DFT code, at 0 K, without vibrations or spin–orbit coupling. The cell is a periodic bicrystal of 110 atoms, with two equivalent boundaries about 14 Å apart. r²SCAN relaxed its atoms (to 0.01 eV/Å, from a shaken start in place of the program's test for saddles) and its third vector, with the other two held at r²SCAN's bulk lattice. The boundary's energy is the bicrystal's excess over the perfect crystal, on the same k-points in the plane. The work of separation is the energy to part one boundary into two faces in the same repeat, so it has no plastic work and no larger reconstruction. The faces are as the cut leaves them, and may keep part of the boundary. r²SCAN relaxed the faces on a coarser mesh, and their energy is on the bicrystal's. The values in PBEsol and RPBE are single points on r²SCAN's structures, scaled evenly to each method's own bulk volume. The bicrystal's mesh has 92 k-points, a Gaussian smearing of 0.15 eV is extrapolated to none, and the smooth cutoff's middle is 450 eV in r²SCAN, 450 eV in PBEsol and 450 eV in RPBE. The search for lower electronic states was on for these energies.", "search": "Potentials only proposed the structures. 862 trials, many with annealing, varied the grains' slide and the boundary's number of atoms, in repeats of up to 2 coincidence cells. Most ran on the learned potential NEP89, and the learned potential PET-MAD ranked the best. The first two searches, which were independent, ended on the same energy. r²SCAN relaxed 5 candidates, and this is the lowest that ended soundly, or the simplest within 0.003 J/m² plus 0.7% of it. The cut is the weakest that the potential found among 90 flat and wavy ones, with the two weakest compared in r²SCAN.", "lab_check": "This sort missed its lab check, of clean boundaries in metals. The median of three of our higher-energy boundaries stood for a polycrystal. The energies were measured hot, and ours are at 0 K. Works of separation are unchecked.", "our_tests": "These are of samples from all our crystals. Of 62 boundaries searched again, about three times as long and from other seeds, 4 fell by 3 to 5% in energy and no other by over 1%. In 30, grains 1.7 times as thick changed the energy by 1.3% on average (at most 6.5%), and the excess volume by 0.03 Å (10% of its mean). Relaxing 13 again, with no symmetry and the program's own tolerances and test for saddles, left 12 within 0.5%, while one grain of the other transformed. On six, VASP's r²SCAN was within 3% of our DFT code's in the work of separation, and in the energy within 4%, or 0.003 J/m² for a twin of 0.02.", "geometry": {"relation": "The upper grain is the lower one turned by 180° about the boundary's normal.", "disorientation_deg": 17.9, "lower_grain's_directions": {"x": "[-111]", "y": "[4 -7 11]"}, "r²SCAN_lattice_constants_A": [3.995, 3.995, 3.995], "in_series": ["symmetric tilt about [-111], at 17.9° (the tilt angle, which is 0° on (110))"]}, "boundary_energy_J_m2": {"r²SCAN": 0.545, "PBEsol": 0.449, "RPBE": 0.398}, "work_of_separation_J_m2": {"r²SCAN": 1.69, "PBEsol": 1.87, "RPBE": 1.41}, "agreement": "The methods agree on the sign of the boundary's energy, and span 27% of r²SCAN's value. The methods agree on the sign of the work of separation, and span 27% of r²SCAN's value.", "r²SCAN_plain_faces": {"about": "r²SCAN relaxed the perfect crystal's slab, 14 Å thick or more and in its smallest repeat, at the flat cut on this plane that the potential found weakest. Where the grains' planes differ, it's the mean of their two slabs. The work to those faces is the work of that cleaving less the boundary's energy.", "work_of_cleaving_the_perfect_crystal_J_m2": 2.25, "work_of_separation_to_those_faces_J_m2": 1.7}, "r²SCAN_form": {"about": "A bond joins atoms within 3.41 Å. An atom is disturbed if its nearest shells, of twelve or more atoms, lie, as a root mean square, over a tenth of the shortest bond from their places in either grain. A hole's radius is the distance from its middle to the nearest nucleus. Counts are for one boundary.", "excess_volume_A3_per_A2": 0.33, "repeat_in_coincidence_cells": 1, "repeat's_area_A2": 62.8, "the_boundary's_plane_is": "a mirror", "disturbed_atoms_per_nm2": 28.7, "net_bonds_missing_per_nm2": 15.9, "bonds_cut_in_separation_per_nm2": 44.6, "shortest_distances_A": {"bicrystal": {"Al–Al": 2.57}, "bulk": {"Al–Al": 2.82}}, "roomiest_hole's_radius_A": {"bicrystal": 2.13, "bulk": 2.0}}, "r²SCAN_sites": {"about": "The 12 most disturbed of the boundary's unlike sites, and then the bulk's.", "columns": ["element", "height_over_the_boundary_A", "in_each_repeat", "bonds", "shortest_bond_A", "mean_bond_A", "voronoi_volume_A3"], "rows": [["Al", 0.0, 1, 9, 2.57, 2.73, 16.4], ["Al", 0.0, 1, 9, 2.76, 2.88, 19.4], ["Al", 0.0, 1, 11, 2.7, 2.77, 15.6], ["Al", 1.31, 2, 11, 2.61, 2.78, 15.8], ["Al", 0.0, 1, 11, 2.67, 2.94, 18.3], ["Al", 2.56, 2, 10, 2.57, 2.76, 16.3], ["Al", 0.0, 1, 12, 2.82, 2.89, 17.0], ["Al", 1.81, 2, 11, 2.71, 2.89, 17.6], ["Al", 0.0, 1, 12, 2.82, 2.84, 16.2], ["Al", 2.69, 2, 11, 2.7, 2.8, 16.2], ["Al", 1.57, 2, 12, 2.83, 2.89, 17.1], ["Al", 3.45, 2, 11, 2.75, 2.86, 17.2], ["Al", "bulk", null, 12, 2.82, 2.82, 15.9]]}, "r²SCAN_other_forms": [{"repeat_in_coincidence_cells": 2, "boundary_energy_J_m2": 0.569, "excess_volume_A3_per_A2": 0.37}, {"repeat_in_coincidence_cells": 2, "boundary_energy_J_m2": 0.589, "excess_volume_A3_per_A2": 0.36}], "r²SCAN_structure": {"about": "The relaxed bicrystal, in Cartesian Å. One boundary lies at z = 14.29, and the other at about 0.", "cell": [[6.919, 0.0, 0.0], [-2.306, 9.08, 0.0], [0.0, 0.0, 28.571]], "atoms": ["Al 4.56 1.42 0.00", "Al 2.31 3.03 0.00", "Al 0.00 4.68 0.00", "Al 4.62 6.33 0.00", "Al 2.24 7.83 0.00", "Al 1.95 0.29 0.00", "Al 0.04 2.12 1.31", "Al 4.62 3.79 1.39", "Al 2.31 5.41 1.45", "Al -0.01 7.03 1.57", "Al 4.52 8.54 1.81", "Al 4.63 1.14 2.56", "Al 2.34 2.76 2.69", "Al 0.02 4.43 2.83", "Al 4.62 6.03 2.99", "Al 2.27 7.59 3.20", "Al 2.25 0.11 3.45", "Al 0.02 1.74 3.95", "Al 4.64 3.39 4.16", "Al 2.31 4.99 4.32", "Al -0.01 6.60 4.53", "Al 4.59 8.19 4.77", "Al 4.61 0.71 5.20", "Al 2.32 2.34 5.42", "Al 0.01 3.96 5.63", "Al 4.61 5.58 5.85", "Al 2.30 7.18 6.07", "Al -0.01 8.79 6.32", "Al 0.01 1.31 6.69", "Al 4.62 2.93 6.94", "Al 2.31 4.54 7.14", "Al -0.01 6.15 7.35", "Al 4.60 7.77 7.59", "Al 4.63 0.29 7.97", "Al 2.32 1.90 8.21", "Al 0.00 3.50 8.44", "Al 4.60 5.12 8.65", "Al 2.29 6.74 8.86", "Al 0.00 8.37 9.08", "Al 0.02 0.89 9.51", "Al 4.62 2.48 9.75", "Al 2.30 4.09 9.96", "Al -0.02 5.69 10.12", "Al 4.59 7.34 10.33", "Al 2.36 8.97 10.83", "Al 2.34 1.49 11.08", "Al -0.01 3.05 11.29", "Al 4.59 4.65 11.46", "Al 2.27 6.32 11.60", "Al -0.02 7.94 11.73", "Al 0.09 0.54 12.48", "Al 4.63 2.05 12.71", "Al 2.30 3.67 12.83", "Al -0.01 5.29 12.89", "Al 4.57 6.96 12.98", "Al 0.05 7.66 14.29", "Al 2.30 6.05 14.29", "Al 4.62 4.40 14.29", "Al 0.00 2.75 14.29", "Al 2.38 1.25 14.29", "Al 2.66 8.79 14.29", "Al 4.57 6.96 15.59", "Al -0.01 5.29 15.68", "Al 2.30 3.67 15.74", "Al 4.63 2.05 15.86", "Al 0.09 0.54 16.10", "Al -0.02 7.94 16.84", "Al 2.27 6.32 16.98", "Al 4.59 4.65 17.11", "Al -0.01 3.05 17.28", "Al 2.34 1.49 17.49", "Al 2.36 8.97 17.74", "Al 4.59 7.34 18.24", "Al -0.02 5.69 18.45", "Al 2.30 4.09 18.61", "Al 4.62 2.48 18.82", "Al 0.02 0.89 19.06", "Al 0.00 8.37 19.49", "Al 2.29 6.74 19.71", "Al 4.60 5.12 19.92", "Al 0.00 3.50 20.13", "Al 2.32 1.90 20.36", "Al 4.63 0.29 20.61", "Al 4.60 7.77 20.98", "Al -0.01 6.15 21.22", "Al 2.31 4.54 21.43", "Al 4.62 2.93 21.64", "Al 0.01 1.31 21.88", "Al -0.01 8.79 22.25", "Al 2.30 7.18 22.50", "Al 4.61 5.58 22.72", "Al 0.01 3.96 22.94", "Al 2.32 2.34 23.15", "Al 4.61 0.71 23.37", "Al 4.59 8.19 23.80", "Al -0.01 6.60 24.04", "Al 2.31 4.99 24.25", "Al 4.64 3.39 24.41", "Al 0.02 1.74 24.62", "Al 2.25 0.11 25.12", "Al 2.27 7.59 25.37", "Al 4.62 6.03 25.58", "Al 0.02 4.43 25.74", "Al 2.34 2.76 25.88", "Al 4.63 1.14 26.01", "Al 4.52 8.54 26.76", "Al -0.01 7.03 27.00", "Al 2.31 5.41 27.12", "Al 4.62 3.79 27.18", "Al 0.04 2.12 27.27"]}, "run_times": ["search for the boundary's low forms, on the learned potential NEP89 (in LAMMPS) and the learned potential PET-MAD, 2 runs: 473 to 520 s each on 16 vCPUs (AMD EPYC).", "r²SCAN relaxation of the bulk, in our DFT code (1 atoms): 8 s on 16 vCPUs (AMD EPYC).", "r²SCAN relaxation of one form of the boundary, with single points of it and of the perfect crystal, in our DFT code, 3 runs (108 to 112 atoms): 302 to 762 s each on 16 vCPUs (AMD EPYC, Intel Xeon).", "r²SCAN relaxation of one form of the boundary, with single points of it and of the perfect crystal, in our DFT code, 2 runs (216 atoms): 237 to 331 s each on 32 vCPUs (AMD EPYC 9755).", "r²SCAN single points of the bicrystal and the perfect crystal, in our DFT code, 3 runs (110 to 216 atoms): 133 to 355 s each on 32 vCPUs (AMD EPYC, Intel Xeon).", "search for the weakest cut, on the learned potential PET-MAD (110 atoms): 68 s on 16 vCPUs (Intel Xeon).", "r²SCAN relaxation and single point of the cleaved cell, in our DFT code, 2 runs (110 atoms): 398 to 406 s each on 32 vCPUs (AMD EPYC 9755).", "PBEsol relaxation of the bulk, in our DFT code (1 atoms): 8 s on 16 vCPUs (AMD EPYC).", "PBEsol single points of the bicrystal and the perfect crystal, in our DFT code (110 atoms): 108 s on 16 vCPUs (AMD EPYC).", "PBEsol single point of the cleaved cell, in our DFT code (110 atoms): 139 s on 32 vCPUs (AMD EPYC).", "RPBE relaxation of the bulk, in our DFT code (1 atoms): 9 s on 16 vCPUs (AMD EPYC).", "RPBE single points of the bicrystal and the perfect crystal, in our DFT code (110 atoms): 206 s on 16 vCPUs (AMD EPYC).", "RPBE single point of the cleaved cell, in our DFT code (110 atoms): 153 s on 32 vCPUs (Intel Xeon).", "search for the perfect crystal's weakest flat cut, on the learned potential PET-MAD (56 atoms): 26 s on 8 vCPUs (AMD EPYC).", "r²SCAN relaxation and single point of the cleaved cell, in our DFT code (56 atoms): 190 s on 16 vCPUs (AMD EPYC 9755)."]}